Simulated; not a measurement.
{"subject": "Segregation of Ni to the coincidence interface of Rh(111) with N-terminated wurtzite AlN(000-1)", "series": ["Guests at the coincidence interface of Rh(111) with N-terminated wurtzite AlN(000-1), in which the guest changes", "Ni at the interfaces of Rh (fcc), in which the other material or the faces that meet changes"], "method": "Plane-wave PAW r²SCAN, at a cutoff of 510 eV, with no spin–orbit coupling, zero-point energy or entropy. The periodic cell has 156 sites and one guest for every 0.75 nm² of the interface, 9.3 Å from its images. Its size is fixed, and its second interface, whose atoms are held, is 15.3 Å away across the Rh. The learned potential PET-MAD proposed forms at the interface from 19 starts. r²SCAN relaxed 4 of those forms, mostly the likeliest to be lowest. The perfect crystal, in a cell of 108 sites, was searched likewise. The starts had the guest both on sites and in holes, and an atom that it replaces goes to the perfect crystal. A guest beside a vacancy wasn't tried, and a large one may lie lower there. Nor was it tried on the sites of the AlN or inside that, where it may lie lower. Relaxations ran to 0.015 eV/Å, looser than the program's default, on 6 k-points with a Gaussian smearing of 0.25 eV. Each energy is a single point on 30 k-points, at a smearing of 0.15 eV, with a search for lower electronic states, extrapolated to no smearing. In those the program solves a few k-points and interpolates to the rest, which isn't its default, and the search's trials take a coarser mesh. The other cells' meshes are about as dense. The other methods are such single points on r²SCAN's lowest structures, scaled to their own volume of Rh: PBEsol (480 eV, lengths × 0.9943) and RPBE (480 eV, lengths × 1.0142). Neighbours are an element's atoms up to 1.25 times as far as its nearest. A segregation energy is a form's energy less that of the guest's lowest form in the perfect crystal, so a negative one means that the interface binds it. Whether the guest would dissolve or precipitate isn't tested.", "known_errors": "In our tests on 6 cases at interfaces, twice the area moved the lowest segregation energy by 0.04 eV on average (8% of the mean size, and at most 0.11 eV), and the change in the work of separation by 0.07 eV on average (8% of the mean size, and at most 0.18 eV). Harder searches on other potentials found a form over 0.05 eV lower, in the bulk or at the interface, in none of 20 random cases, and on the faces in 4 of 20. None of those tests had a compound wire or SiO2. ", "lab_check": "Too few measurements could be compared to pass or fail our segregation energies at interfaces. Against the only one, a loosely measured enthalpy at Al's interface with Al₂O₃, r²SCAN bound the guest too weakly, by 57% of the measured size.", "clean_interface": {"method": "r²SCAN", "surface_cells_of_wire_and_partner": [4, 3], "angle_between_their_shortest_lattice_vectors_deg": 30.0, "wire_strain_percent": 0, "partner_principal_strains_percent": [-0.1, -0.1], "wire_thickness_A": 15.3, "partner_thickness_A": 10.3, "wire_atoms_in_a_full_layer": 12, "wire_atoms_added_at_the_interface": 0, "wires_outer_layers": [{"atoms": 12, "spacing_from_the_partners_first_layer_A": 2.05}], "pairs_across_the_interface": {"Rh-Al": {"shortest_A": 2.76, "within_3.16_A": {"pairs_per_nm2": 12.0, "mean_A": 2.76}}, "Rh-N": {"shortest_A": 2.16, "within_2.56_A": {"pairs_per_nm2": 12.0, "mean_A": 2.16}}}, "work_of_separation_J_m2": 3.17, "work_of_parting_one_layer_within_the_wire_J_m2": 4.23, "found_by": "learned potentials' searches over translations and the number of the wire's atoms, with the lowest forms relaxed in r²SCAN. The orientation and termination were chosen, and the interface was kept sharp."}, "in_the_perfect_crystal": [{"form": "in place of Rh", "r²SCAN": {"site_without_the_guest": {"neighbours": "12 Rh at a mean 2.69 Å", "Voronoi_volume_A3": 13.7}, "guest_to_neighbours_A": {"Rh": [2.67, 2.67, 2.67, 2.67, 2.67, 2.67, 2.67, 2.67, 2.67, 2.67, 2.67, 2.67]}, "guest_Voronoi_volume_A3": 13.4, "largest_move_of_the_host_A": 0.02, "guest_Bader_charge_e": 0.26, "guest_Hirshfeld_moment_muB": 0.87}, "PBEsol": {"guest_Hirshfeld_moment_muB": 0.0}, "RPBE": {"guest_Hirshfeld_moment_muB": 0.0}}], "at_the_interface": [{"form": "in place of Rh, 1.1 Å from the plane (the roomiest site)", "such_places_per_nm2": 4.0, "r²SCAN": {"site_without_the_guest": {"neighbours": "9 Rh at a mean 2.66 Å, 3 N at a mean 2.79 Å and 3 Al at a mean 3.21 Å", "Voronoi_volume_A3": 13.8}, "guest_to_neighbours_A": {"Rh": [2.51, 2.51, 2.51, 2.6, 2.6, 2.6, 2.81, 2.81, 2.81], "N": [2.8, 2.8, 2.8], "Al": [3.21, 3.22, 3.22]}, "guest_Voronoi_volume_A3": 13.5, "largest_move_of_the_host_A": 0.06, "guest_Bader_charge_e": 0.38, "guest_Hirshfeld_moment_muB": 0.99, "segregation_energy_eV": -0.37}, "PBEsol": {"guest_Hirshfeld_moment_muB": 0.0}, "RPBE": {"guest_Hirshfeld_moment_muB": 0.44}}, {"form": "in place of Rh, 1.0 Å from the plane (the tightest site)", "such_places_per_nm2": 11.99, "r²SCAN": {"site_without_the_guest": {"neighbours": "1 N at a mean 2.16 Å, 9 Rh at a mean 2.69 Å and 3 Al at a mean 3.21 Å", "Voronoi_volume_A3": 13.4}, "guest_to_neighbours_A": {"N": [2.06], "Rh": [2.48, 2.66, 2.68, 2.68, 2.69, 2.69, 2.71, 2.78, 2.81], "Al": [2.68]}, "guest_Voronoi_volume_A3": 13.0, "largest_move_of_the_host_A": 0.08, "guest_Bader_charge_e": 0.38, "guest_Hirshfeld_moment_muB": 0.81, "segregation_energy_eV": -0.21}}, {"form": "in place of Rh, 3.2 Å from the plane", "such_places_per_nm2": 11.99, "r²SCAN": {"site_without_the_guest": {"neighbours": "12 Rh at a mean 2.68 Å", "Voronoi_volume_A3": 13.6}, "guest_to_neighbours_A": {"Rh": [2.56, 2.61, 2.63, 2.65, 2.66, 2.66, 2.66, 2.68, 2.68, 2.69, 2.71, 2.72]}, "guest_Voronoi_volume_A3": 13.3, "largest_move_of_the_host_A": 0.06, "guest_Bader_charge_e": 0.31, "guest_Hirshfeld_moment_muB": 1.0, "segregation_energy_eV": -0.09}}, {"form": "in place of Rh, 3.2 Å from the plane", "such_places_per_nm2": 4.0, "r²SCAN": {"site_without_the_guest": {"neighbours": "12 Rh at a mean 2.69 Å", "Voronoi_volume_A3": 13.7}, "guest_to_neighbours_A": {"Rh": [2.63, 2.63, 2.63, 2.65, 2.65, 2.65, 2.69, 2.69, 2.69, 2.7, 2.7, 2.7]}, "guest_Voronoi_volume_A3": 13.4, "largest_move_of_the_host_A": 0.03, "guest_Bader_charge_e": 0.3, "guest_Hirshfeld_moment_muB": 0.99, "segregation_energy_eV": -0.05}}], "lowest_form": {"segregation_energy_eV": {"r²SCAN": -0.37, "PBEsol": -0.34, "RPBE": -0.33}, "agreement": "The methods agree on the sign. In r²SCAN, PBEsol and RPBE the interface binds the guest. They span 0.04 eV, or 11% of the largest."}, "cohesion": {"method": "The cell is parted between its two materials by 13 Å of vacuum, with a dipole correction, and relaxed. The change in the work of separation is the guest's energy on the faces less that in its lowest form at the interface (Rice and Wang's measure), so a positive one strengthens it and a negative one embrittles it. This is ideal brittle parting, with no plasticity, and it matters only as far as the guest gathers there. r²SCAN relaxed 4 of the potential's forms on the faces. The two materials stay joined at the cell's second interface.", "lab_check": "This sort missed its lab check, of the sign of a guest's effect on adhesion. With the guest in the lowest form that counted on either face, r²SCAN (in some cases r²SCAN+rVV10) had the right sign in 12 of 13 cases where it lowers a measured adhesion, and in 6 of 11 where it raises one (3 of 11 before we found values on oxides' faces unsound, and stopped counting them). With the guest kept on the wire's face those were 9 of 13 and 9 of 11. Most of the measurements are loose, and a bare face can be far more reactive than a real one.", "doubts": ["Some of these results are doubtful; see the notes after them."], "with_the_guest_on_the_face_of_the_wire": {"form": "in place of Rh, 2.1 Å beneath the outermost plane of the face of Rh", "r²SCAN": {"site_without_the_guest": {"neighbours": "12 Rh at a mean 2.68 Å", "Voronoi_volume_A3": 13.5}, "guest_to_neighbours_A": {"Rh": [2.6, 2.6, 2.6, 2.67, 2.67, 2.67, 2.67, 2.67, 2.67, 2.67, 2.67, 2.67]}, "guest_Voronoi_volume_A3": 13.2, "largest_move_of_the_host_A": 0.05, "guest_Bader_charge_e": 0.34, "guest_Hirshfeld_moment_muB": 1.05, "change_in_work_function_eV": -0.02, "segregation_energy_eV": -0.23}, "PBEsol": {"guest_Hirshfeld_moment_muB": 0.02}, "RPBE": {"guest_Hirshfeld_moment_muB": 0.68}, "change_in_work_of_separation_eV_per_guest": {"r²SCAN": 0.14, "PBEsol": 0.22, "RPBE": 0.24}, "at_this_coverage": {"r²SCAN": {"J_m2": 0.03, "percent_of_the_clean_work": 0.9}}, "agreement": "The methods agree on the sign. In r²SCAN, PBEsol and RPBE it raises the work of this parting, which isn't the easiest. They span 0.10 eV, or 42% of the largest.", "on_another_form": "In PBEsol the change is that of another of r²SCAN's forms there, which lies lower in that method."}, "with_the_guest_on_the_face_of_the_other_material": {"form": "added, 1.2 Å beyond the outermost plane of the face of AlN", "r²SCAN": {"guest_to_neighbours_A": {"N": [2.01, 2.01, 2.03], "Al": [2.51, 2.52, 2.52]}, "largest_move_of_the_host_A": 0.25, "guest_Bader_charge_e": 0.94, "guest_Hirshfeld_moment_muB": 1.6, "change_in_work_function_eV": -0.64, "segregation_energy_eV": -1.23}, "PBEsol": {"guest_Hirshfeld_moment_muB": 1.48}, "RPBE": {"guest_Hirshfeld_moment_muB": 1.49}, "change_in_work_of_separation_eV_per_guest": {"r²SCAN": -0.86, "PBEsol": -0.69, "RPBE": -0.53}, "at_this_coverage": {"r²SCAN": {"J_m2": -0.18, "percent_of_the_clean_work": -5.8}}, "agreement": "The methods agree on the sign. In r²SCAN, PBEsol and RPBE it lowers the work of separation of the interface. They span 0.33 eV, or 38% of the largest."}, "notes_on_the_results": {"doubts": ["In r²SCAN, PBEsol and RPBE, on the faces, the cell without the guest is magnetic, and the guest can change its moments."]}}, "structure": {"about": "The lowest form at the interface, relaxed in r²SCAN, in Å, from the guest outwards. The interface is normal to z.", "cell": [[8.062, 4.655, 0.0], [-8.062, 4.655, 0.0], [0.0, 0.0, 25.619]], "atoms": "Ni 0.00 0.00 0.00; Rh -1.26 -2.17 0.11; Rh -1.25 2.18 0.11; Rh 2.51 -0.01 0.11; Rh -1.35 0.75 -2.08; Rh 0.03 -1.55 -2.08; Rh 1.33 0.80 -2.09; N -0.90 1.57 2.13; N -0.90 -1.57 2.13; N 1.81 0.00 2.14; Rh -2.80 0.00 0.11; Rh 1.41 -2.43 0.11; Rh 1.40 2.43 0.11; Al -1.78 0.00 2.68; Al 0.90 -1.54 2.67; Al 0.90 1.54 2.68; Rh -2.68 -1.55 -2.06; Rh 0.00 3.10 -2.06; Rh 2.68 -1.55 -2.06; N -3.56 0.00 2.14; N 1.79 3.08 2.13; N 1.79 -3.08 2.13; Al -1.79 3.11 2.67; Al -1.79 -3.11 2.67; Al 3.59 0.00 2.67; Rh -1.34 -0.77 -4.27; Rh 0.01 1.55 -4.27; Rh 1.35 -0.78 -4.27; Rh -2.65 3.10 -2.07; Rh -1.35 -3.85 -2.08; Rh 4.01 0.75 -2.07; Rh -4.04 0.81 -2.08; Rh 4.09 -2.22 0.12; Rh 4.10 2.22 0.11; N -1.78 0.00 4.58; N 0.90 -1.55 4.58; N 0.90 1.55 4.58; N 4.47 -1.57 2.13; N 4.48 1.57 2.13; Rh -2.69 1.55 -4.26; Rh 0.01 -3.10 -4.26; Rh 2.69 1.56 -4.26; Rh -5.37 0.00 0.02; Rh 5.38 0.00 0.02; Al -4.48 1.55 2.67; Al -4.48 -1.55 2.67; Al -0.89 -1.55 5.17; Al -0.89 1.55 5.17; Al 1.80 0.00 5.17; N -1.79 -3.11 4.58; N -1.79 3.11 4.58; N 3.60 0.00 4.58; Rh -2.68 -3.10 -4.27; Rh -1.34 3.87 -4.27; Rh 4.03 -0.77 -4.27; Rh -4.03 -0.78 -4.27; Rh -5.34 -1.56 -2.08; Al -3.57 0.00 5.17; Al 1.80 -3.10 5.17; Al 1.80 3.10 5.17; Rh 0.00 0.00 -6.46; N -4.48 -1.55 4.58; N -4.48 1.55 4.58; Rh -2.68 0.00 -6.47; Rh 1.35 -2.32 -6.47; Rh -1.34 -2.33 -6.47; Rh -1.34 2.33 -6.47; Rh 1.34 2.33 -6.47; Rh 2.69 0.00 -6.47; Al 4.48 -1.55 5.17; Al 4.48 1.55 5.17; Rh -5.37 1.55 -4.27; Rh -6.74 0.75 -2.08; N -0.89 -1.55 7.07; N -0.89 1.55 7.07; N 1.80 0.00 7.07; N 7.19 0.00 2.13; Al -7.15 0.00 2.67; Al -1.79 0.00 7.66; Al 0.90 -1.55 7.66; Al 0.90 1.55 7.66; N -3.58 0.00 7.07; N 1.80 -3.10 7.07; N 1.80 3.10 7.07; Rh 7.94 0.00 0.12; Rh -4.02 2.33 -6.46; Rh 0.00 -4.65 -6.46; Rh -4.03 -2.33 -6.46; Rh -6.72 -0.77 -4.27; Rh -5.37 0.00 -6.47; Rh 5.38 0.00 -6.47; Al -1.78 -3.10 7.66; Al -1.78 3.10 7.66; Al 3.59 0.00 7.66; N -7.15 0.00 4.58; N 4.49 -1.55 7.07; N 4.49 1.55 7.07; Rh -1.34 0.77 -8.66; Rh 0.01 -1.55 -8.66; Rh 1.35 0.78 -8.66; Al 7.17 0.00 5.17; Al -4.47 -1.55 7.66; Al -4.47 1.55 7.66; Rh -2.68 -1.55 -8.67; Rh 0.01 3.11 -8.67; Rh 2.69 -1.55 -8.67; Rh -1.34 -3.87 -8.66; Rh -2.68 3.10 -8.66; Rh -4.03 0.78 -8.66; Rh 4.03 0.77 -8.66; N -1.79 0.00 9.57; N 0.91 -1.56 9.57; N 0.91 1.56 9.57; N 7.17 0.00 7.07; N -1.78 -3.09 9.57; N -1.78 3.10 9.57; N 3.58 0.00 9.57; Rh -5.36 -1.55 -8.66; Al -0.88 -1.53 10.20; Al -0.88 1.54 10.20; Al 1.78 0.00 10.20; Al -7.16 0.00 7.66; N -4.47 -1.56 9.57; N -4.47 1.56 9.57; Al -3.60 0.00 10.20; Al 1.81 -3.12 10.20; Al 1.81 3.12 10.20; Rh -1.33 -0.79 -10.85; Rh 1.36 -0.76 -10.85; Rh -0.01 1.55 -10.85; Rh -6.71 0.77 -8.66; Al 4.50 -1.53 10.20; Al 4.50 1.54 10.20; Rh -2.68 1.55 -10.84; Rh 0.01 -3.10 -10.84; Rh 2.69 1.55 -10.84; Rh -4.02 -0.76 -10.85; Rh 2.67 -3.10 -10.85; Rh 1.36 3.86 -10.85; Rh 4.05 -0.79 -10.85; N -7.17 0.00 9.57; Rh 5.36 1.55 -10.85; Al 7.15 0.00 10.20; Rh 0.01 0.00 12.54; Rh 6.73 -0.76 -10.85; Rh -2.68 0.00 12.59; Rh 1.35 -2.32 12.59; Rh -1.34 -2.33 12.59; Rh -1.34 2.33 12.59; Rh 1.35 2.33 12.59; Rh 2.70 0.00 12.59; Rh -4.02 2.33 12.59; Rh -4.03 -2.32 12.59; Rh -5.37 0.00 12.54; Rh 5.38 0.00 12.54; Rh -8.05 0.00 12.59"}, "run_times": ["relaxations with the learned potential PET-MAD, which propose the guest's sites, 3 runs (108 to 156 atoms): 131 to 217 s each on 16 vCPUs (AMD EPYC).", "r²SCAN relaxation, 3 runs (108 to 156 atoms): 135 to 376 s each on 8 vCPUs (AMD EPYC).", "r²SCAN relaxation, 8 runs (108 to 156 atoms): 313 to 2,005 s each on 16 vCPUs (AMD EPYC, Intel Xeon, Intel Xeon 6975P-C).", "r²SCAN single point, with a search for lower electronic states, in the DFT code, 2 runs (108 to 156 atoms): 35 to 165 s each on one H200.", "r²SCAN single point, with a search for lower electronic states, in the DFT code, 2 runs (108 to 156 atoms): 648 to 1,089 s each on 16 vCPUs (AMD EPYC, Intel Xeon).", "PBEsol stresses of the perfect crystal, for its lattice, in the DFT code (1 atoms): 6 s on 16 vCPUs (AMD EPYC).", "PBEsol single point, with a search for lower electronic states, in the DFT code (108 atoms): 314 s on 16 vCPUs (AMD EPYC).", "PBEsol single point, with a search for lower electronic states, in the DFT code, 5 runs (108 to 157 atoms): 25 to 69 s each on one H100.", "RPBE stresses of the perfect crystal, for its lattice, in the DFT code (1 atoms): 5 s on 16 vCPUs (AMD EPYC).", "RPBE single point, with a search for lower electronic states, in the DFT code (108 atoms): 574 s on 16 vCPUs (AMD EPYC).", "RPBE single point, with a search for lower electronic states, in the DFT code, 3 runs (108 to 156 atoms): 24 to 33 s each on one H200.", "r²SCAN single point, with a search for lower electronic states, in the DFT code, 7 runs (156 to 157 atoms): 46 to 109 s each on one H100.", "PBEsol single point, with a search for lower electronic states, in the DFT code, 2 runs (156 atoms): 25 to 29 s each on one H200.", "RPBE single point, with a search for lower electronic states, in the DFT code, 4 runs (156 to 157 atoms): 37 to 65 s each on one H100.", "r²SCAN relaxation (156 atoms): 34 s on one H200.", "r²SCAN relaxation, in which at least one calculation stopped for want of memory: 2,638 s on 16 vCPUs (AMD EPYC 9755).", "r²SCAN relaxation, 3 runs (156 to 157 atoms): 38 to 65 s each on one H100."]}